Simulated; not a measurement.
{"formula": "Ta3S4", "space_group": "C2/m", "property": "orbital make-up of the electronic states", "method": {"name": "r²SCAN, with Löwdin's projections of the states", "program": "our DFT code", "known_error": "In our tests on 61 crystals, our DFT code and VASP agreed within 0.05 eV on a centre and 1 point on a share nine times in ten, but another choice of orbitals often changes a share by 10 to 60% of itself, and typically moves a centre by 0.1 eV, or by 0.3 for an early metal's d and 0.7 for a metal's p."}, "notes": ["Our DFT code projects the states on free atoms' orbitals, made orthogonal by Löwdin's method, and our own script averages over energy, so counts and shares are approximate.", "A shell's centre is the mean energy of the middle 80% of its filled states, over all its element's atoms, and its marks are the means around their 10% and 90% points. Its count includes its share of the bonds, so a formally empty shell has one too.", "Energies are from the Fermi level, and states are counted down to −17 eV. A shell may have gaps between its marks, so its centre is a mean and needn't be a level. Weight in a distant band can pull a mark far out, and the centre too.", "Densities of states are of both spins, and are converged to about 5%, except beside narrow peaks and in dips. Those at the Fermi level are averaged over about 0.1 eV, so beside a steep edge they take in its tail.", "The rest of the states lies in shells that aren't named, such as most elements' outer s, or in no orbital, as between the atoms. Most metals' empty p shells aren't projected on, so their neighbours' counts and shares take in part of that weight.", "These states are calculated without spin–orbit coupling, which would split Ta 5d.", "The remaining notes are on the crystal's structure and ground state.", "The magnetic orders were compared without spin–orbit coupling, which is strong on Ta, and can change which is lowest."], "caution": "The crystal's structure or ground state is in some doubt; see the notes after the results.", "structure": {"cell": {"a": 13.498, "b": 3.268, "c": 6.051, "beta": 113.87}, "sites": [["Ta", "2a", 0, 0, 0], ["Ta", "4i", 0.2586, 0, 0.3195], ["S", "4i", 0.1053, 0, 0.4416], ["S", "4i", 0.3622, 0, 0.0263]], "relaxed_in": "r²SCAN", "starting_structure": "a calculated one from the Alexandria database"}, "values": {"filled_shells": {"Ta 5d": {"electrons_per_atom": 4.0, "centre_eV": -3.4, "lower_mark_eV": null, "upper_mark_eV": -0.4}, "S 3p": {"electrons_per_atom": 4.5, "centre_eV": -5.05, "lower_mark_eV": -7.1, "upper_mark_eV": -2.9}}, "states_at_the_fermi_level_per_eV_per_atom": 0.41, "mean_states_per_eV_per_atom_in_ranges_from_the_fermi_level": {"−1.5 to 0 eV": 0.43, "−0.3 to 0 eV": 0.5, "0 to 0.3 eV": 0.29, "0 to 1.5 eV": 0.43}, "shares_at_the_fermi_level_percent": {"Ta 5d": 82, "S 3p": 12, "the rest": 5}, "states_at_the_fermi_level_per_eV_per_atom_of_its_element": {"Ta 5d": 0.78, "S 3p": 0.088}}, "ground_state": {"method": "r²SCAN", "program": "our DFT code", "energy_above_hull_meV_per_atom": 85, "magnetic_order": "antiferromagnetic"}, "notes_on_the_results": {"notes": ["Part of Ta 5d lies far down, among the s bands, which pull its lower mark down to −9.6 eV, so that isn't given as a value.", "Within 1.5 eV of the Fermi level the density of states, per eV and atom and averaged over about 0.1 eV, is highest (0.75) at +0.90 eV. It stays above half of that from +0.68 to +1.43 eV. Within 1.5 eV of the Fermi level it is lowest (0.19) at +0.35 eV.", "The remaining notes are on the crystal's structure and ground state.", "Another structure of this formula, one built by analogy with a form of Nb₃S₄, in space group P6_3/m, lies 62 meV per atom below the crystal.", "Only some starts reach its moments, and DFT often gives such a metal moments that the real one lacks, so this one's may not be real."]}, "run_times": {"this_property": ["Our DFT code, r²SCAN single point with density of states (14 atoms, 252 k-points, 1,452-point k-mesh for the density of states, spin-polarised): 1.9 min on 16 vCPUs (AMD EPYC)."]}}